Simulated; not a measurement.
{"formula": "Au7P10I", "space_group": "P-31m", "property": "lattice thermal conductivity", "of": {"temperature_K": 600}, "method": {"name": "the phonons' Boltzmann equation with three-phonon, four-phonon and isotope scattering, and wave-like tunnelling between branches, on forces from r²SCAN", "program": "The DFT code, phono3py 4.13 and FourPhonon 1.3, with our own scripts for the force constants", "known_error": "In our test of r²SCAN near 300 K on 7 crystals with such strongly damped phonons, it was typically a factor of 1.4 from the measured value, and mostly too low."}, "notes": ["The conductivity is a mean over directions, for the perfect lattice as it is at 0 K, whether or not that survives to this temperature.", "The force constants were fitted to the forces in 78 randomly displaced supercells, with Born charges found by perturbation theory with r²SCAN.", "The strongest bonds set the cubic forces' share, which says little of a loosely held atom.", "The carriers' medians are weighted by the heat that each mode carries, and that of the free path needn't be the product of the other two. These medians follow whichever modes still carry the heat, so more scattering can raise them.", "Branches are counted from the lowest at each wavevector.", "The phonons' mesh has 405 wavevectors, and a listed mode's share of the heat is that of all its equivalent wavevectors together. The modes nearest Γ also stand for the longer waves that the mesh misses, so their shares, and those of the lowest frequencies, depend on the mesh. The four-phonon rates are sampled at random, so the lifetime and share of a mode that is scattered mostly that way can be far off.", "Tunnelling between branches is in the conductivity, and is left out of the shares of the heat and of the medians.", "An element's sites are numbered in the order in which the structure lists them.", "Wavevectors q are in the reciprocal axes of the conventional cell.", "The values leave out spin–orbit coupling.", "The remaining notes are on the crystal's structure and ground state.", "With spin–orbit coupling a gap in r²SCAN is usually too narrow, so it needn't be nearer the real one than the gap without."], "caution": "Some of these results are doubtful; see the notes after them.", "structure": {"cell": {"a": 6.236, "c": 11.148}, "sites": [["Au", "2c", "1/3", "2/3", 0], ["Au", "2e", 0, 0, 0.2782], ["Au", "3g", 0.5, 0, 0.5], ["P", "4h", "1/3", "2/3", 0.2079], ["P", "6k", 0.375, 0, 0.301], ["I", "1a", 0, 0, 0]], "relaxed_in": "r²SCAN", "starting_structure": "a measured one from the Crystallography Open Database"}, "values": {"conductivity_W_per_m_K": 1.5, "conductivity_by_axis_W_per_m_K": {"a": 1.3, "b": 1.3, "c": 2.0}, "isotopically_pure_conductivity_W_per_m_K": 1.5, "conductivity_in_100_nm_grains_W_per_m_K": 1.2, "conductivity_by_axis_within_one_100_nm_grain_W_per_m_K": {"a": 0.98, "b": 0.98, "c": 1.7}, "frequency_below_which_heat_is_carried_in_100_nm_grains_cm-1": {"50%": 87, "90%": 258}, "percent_of_heat_by_the_lowest_three_branches_in_100_nm_grains": 26, "lattice_thermal_diffusivity_mm2_per_s": 0.78, "isochoric_heat_capacity_MJ_per_m3_K": 1.92, "heat_carriers": {"median_free_path_nm": 7.8, "median_speed_km_per_s": 1.7, "median_lifetime_ps": 5.0, "percent_of_heat_capacity_that_carries_half_the_heat": 1.7}, "frequency_below_which_heat_is_carried_cm-1": {"50%": 54, "90%": 236}, "percent_of_heat_by_frequency_cm-1": {"0 to 50": 47, "50 to 100": 17, "100 to 150": 9, "150 to 200": 13, "200 to 250": 5, "250 to 300": 2, "300 to 350": 2, "over 350": 5}, "percent_of_heat_by_branch": {"1": 19, "2": 13, "3": 6, "4": 1, "5": 5, "6": 1, "7 to 54": 55}, "modes_that_carry_the_most_heat": [{"branch": 1, "at": "q = (1/9, 0, 0)", "equivalent_wavevectors": 6, "frequency_cm-1": 11, "speed_km_per_s": 1.6, "lifetime_ps": 100, "percent_of_heat": 5.7}, {"branch": 5, "at": "q = (1/9, 0, 1/5)", "equivalent_wavevectors": 12, "frequency_cm-1": 35, "speed_km_per_s": 2.8, "lifetime_ps": 16, "percent_of_heat": 4.6}, {"branch": 2, "at": "q = (1/9, 0, 0)", "equivalent_wavevectors": 6, "frequency_cm-1": 16, "speed_km_per_s": 2.2, "lifetime_ps": 39, "percent_of_heat": 4.2}, {"branch": 3, "at": "q = (1/9, 0, 0)", "equivalent_wavevectors": 6, "frequency_cm-1": 27, "speed_km_per_s": 3.1, "lifetime_ps": 19, "percent_of_heat": 4.0}, {"branch": 1, "at": "q = (1/9, 0, 1/5)", "equivalent_wavevectors": 12, "frequency_cm-1": 19, "speed_km_per_s": 2.1, "lifetime_ps": 23, "percent_of_heat": 3.9}, {"branch": 2, "at": "q = (1/9, 0, 1/5)", "equivalent_wavevectors": 12, "frequency_cm-1": 25, "speed_km_per_s": 2.2, "lifetime_ps": 20, "percent_of_heat": 3.6}, {"branch": 1, "at": "q = (1/9, 1/9, 0)", "equivalent_wavevectors": 6, "frequency_cm-1": 19, "speed_km_per_s": 1.6, "lifetime_ps": 63, "percent_of_heat": 2.6}, {"branch": 1, "at": "q = (1/9, 0, 2/5)", "equivalent_wavevectors": 12, "frequency_cm-1": 25, "speed_km_per_s": 2.0, "lifetime_ps": 20, "percent_of_heat": 2.2}], "heat_capacity_weighted_anharmonic_linewidth_percent_of_frequency": 4.1, "that_linewidth_without_four_phonon_scattering_percent": 1.2, "cubic_forces_at_classical_thermal_displacements_percent_of_harmonic": 23, "four_phonon_percent_of_heat_carrying_phonons_scattering": 36, "tunnelling_percent_of_conductivity": 10}, "ground_state": {"method": "r²SCAN", "program": "dft", "energy_above_hull_meV_per_atom": 0, "magnetic_order": "none"}, "notes_on_the_results": {"notes": ["The conductivity would be 105% higher without four-phonon scattering, and unchanged in the relaxation-time approximation. The rise without four-phonon scattering is more than those collisions' share suggests, partly since it rests on modes with little other scattering, which are sampled coarsely.", "Our own correction for the longest sound waves, which phono3py's mesh samples poorly, gives 11% of the conductivity.", "The grains' walls are taken to scatter every phonon. The conductivity in grains includes 0.14 W/(m K) of tunnelling, which was calculated again with the walls' scattering added to the modes' widths. The values by axis within one grain include tunnelling.", "Tunnelling isn't calculated again for the mean values without four-phonon scattering and with one isotope of each element, but is held at 0.15 W/(m K).", "By the fitted force constants, the lowest optical mode at Γ is 34 cm⁻¹, moving the atoms mostly perpendicular to c, with 97% of its kinetic energy on Au (92% on Au1); and the lowest mode of the waves that double the cell, at A, is 22 cm⁻¹, moving the atoms mostly perpendicular to c, with 80% of its kinetic energy on Au (47% on Au3 and 32% on Au2) and 20% on P (13% on P2). Under 40 cm⁻¹ the fit can be off by tens of cm⁻¹, and can hide a weak instability. A mode can be low because its atoms are heavy, so these shares needn't show which atom is held most loosely.", "At 600 K its phonons are strongly damped. Heat then also shifts their frequencies, which is left out, and can change the value by a third or more.", "A separate calculation of its harmonic spectrum, by frozen waves, found no imaginary mode at its own wavevectors.", "The remaining notes are on the crystal's structure and ground state.", "In our tests on compounds of Rh, Ir, Pd, Pt or Au with oxygen or a halogen, so narrow a gap in r²SCAN was typically 45 to 65% narrower than HSE06's, which may itself be too wide."]}, "run_times": {"this_property": ["Drawing of randomly displaced supercells: 2 s on 4 vCPUs (Intel Xeon).", "r²SCAN single point, 82 runs: from 10 s (54 atoms, 2×2×2 k-mesh) to 43 s (90 atoms, 2×2×2 k-mesh) on 16 vCPUs, summing to 33 min.", "r²SCAN DFPT permittivity and Born charges with their ground state (18 atoms, 75 k-points, 196-point k-mesh for the density and further k-points of its own for the field's response): 2.3 min on 16 vCPUs (AMD EPYC).", "phono3py and FourPhonon, phonon Boltzmann transport with three-phonon scattering and randomly sampled four-phonon processes, after a fit of force constants to given forces (18 atoms, 405 three-phonon q-points): 3.5 min on 16 vCPUs (AMD EPYC).", "Together these used 10 vCPU-hours."]}}